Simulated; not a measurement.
{"material": "amorphous BeSiO₃ on GaN", "family": "amorphous insulators on GaN and silicon carbide", "design": {"channel": "GaN", "host": "Si", "guest": "Be", "share": 0.5, "nitrogen": 0}, "what": "one cell of amorphous BeSiO₃", "formula": "Be26O78Si26", "method": "Quenched from the melt with the learned potential PET-MAD, which also gave the vibrations, and relaxed with its cell in r²SCAN (our DFT code). The gap with vibrations is from one snapshot, so its difference from the gap at rest is noisy. A gap is at Γ. It passes over one filled level for every 20 anions, and up to as many empty ones that are spread over fewer than ten atoms. The optical permittivity is from r²SCAN in VASP.", "check_against_measurements": {"summary": "Barriers for holes were compared with 18 photoemission values from three groups, mostly of simple oxides on GaN. A change of insulator within one group's values was 0.63 eV off, against 1.03 eV for predicting no change, but among the metal oxides alone it was hardly better than predicting no change. Barriers for electrons failed the same check (1.6 eV off, no better than no change), and oxynitrides, the interface's own dipole and the other properties are unchecked.", "properties": {"barrier for holes": {"bar": "missed, with an error in a change of 0.63 eV, where 0.5 was allowed and predicting no change gives 1.03", "least_change_taken_as_resolved": "0.65 eV"}}, "failed": {"barrier for electrons": "an error in a change of 1.63 eV, against a bar of 0.50 and 1.60 for predicting no change"}}, "known_limit": "Against 12 measured cases on GaN and SiC, ten of this method's conduction edges were within about 0.8 eV, as often high as low. MgO's was about 3 eV too low, and that of an oxide of Al and Ti 1.5 eV too high. So a change in the barrier for electrons between insulators was no better than predicting none.", "caveats": ["By our own rule, a cell is partly crystallised if its cations' strongest Bragg peak is over half a perfect crystal's. Glassy ones have 0.15 to 0.4 of it, and some lie between.", "The hybrid's gaps of these glasses can miss those of real films by about 2 eV either way. Silica's is 9.9 eV against a measured 8.9 (Afanas'ev and Stesmans, 2000), and MgO's barriers on GaN are 2.3 eV for holes and 0.1 for electrons, against a measured 1.2 and 2.8 (Supardan and colleagues, 2019)."], "quench_ps": 14.4, "partly_crystallised": false, "density_g_cm3": 2.289, "optical_permittivity_zz": 2.31, "gap_ev": {"r2scan": 5.5, "hse06": 6.639, "dielectric_dependent_pbe0": 9.263, "dielectric_dependent_pbe0_with_vibrations": 8.638}, "cations": {"Be": {"anions_around": 3.192, "median_bond_angstrom": 1.578}, "Si": {"anions_around": 4.0, "median_bond_angstrom": 1.621}}, "largest_force_left_ev_angstrom": 0.016, "structure_from_learned_potential": {"lattice_angstrom": [[11.736, 0.0, 0.0], [0.0, 11.736, 0.0], [0.0, 0.0, 11.736]], "sites_fractional": [["Be", 0.405, 0.6058, 0.6971], ["Be", 0.2848, 0.4642, 0.1887], ["Si", 0.5699, 0.0088, 0.5375], ["O", 0.2673, 0.7637, 0.2808], ["O", 0.0091, 0.3118, 0.0404], ["Be", 0.9244, 0.8689, 0.4128], ["Si", 0.9938, 0.4235, 0.7649], ["Be", 0.2647, 0.9919, 0.5756], ["O", 0.2961, 0.201, 0.4153], ["O", 0.1794, 0.9011, 0.9197], ["O", 0.9318, 0.5435, 0.7724], ["Be", 0.723, 0.6826, 0.9108], ["O", 0.5601, 0.3674, 0.8396], ["O", 0.2653, 0.303, 0.6126], ["O", 0.7243, 0.2906, 0.03], ["O", 0.4396, 0.5312, 0.9301], ["O", 0.6582, 0.5737, 0.9009], ["Si", 0.2567, 0.8974, 0.3209], ["Si", 0.7071, 0.6066, 0.1971], ["O", 0.3357, 0.1842, 0.1913], ["Be", 0.3449, 0.5623, 0.0034], ["O", 0.6911, 0.1872, 0.8348], ["O", 0.7653, 0.0921, 0.335], ["O", 0.9264, 0.7297, 0.6364], ["O", 0.1742, 0.9647, 0.2306], ["Be", 0.4717, 0.9126, 0.3602], ["O", 0.7028, 0.6002, 0.3388], ["O", 0.8428, 0.9351, 0.6894], ["O", 0.5344, 0.8959, 0.051], ["Si", 0.2552, 0.4394, 0.6], ["O", 0.148, 0.7032, 0.1037], ["O", 0.9954, 0.9117, 0.5233], ["O", 0.4045, 0.7391, 0.6586], ["Be", 0.1973, 0.2095, 0.5422], ["O", 0.2974, 0.5245, 0.7101], ["O", 0.8345, 0.6346, 0.1584], ["Si", 0.0348, 0.2104, 0.3639], ["O", 0.0397, 0.0694, 0.369], ["O", 0.2828, 0.1015, 0.8546], ["Be", 0.4163, 0.2001, 0.475], ["Be", 0.051, 0.378, 0.5446], ["O", 0.331, 0.58, 0.1443], ["Si", 0.7187, 0.9642, 0.3336], ["Be", 0.9352, 0.5606, 0.1552], ["O", 0.9098, 0.2566, 0.3387], ["O", 0.9889, 0.4611, 0.217], ["O", 0.342, 0.9697, 0.6793], ["Be", 0.6142, 0.3394, 0.5209], ["Si", 0.7751, 0.2286, 0.3466], ["Be", 0.2202, 0.509, 0.8184], ["O", 0.0987, 0.0902, 0.9894], ["Be", 0.7253, 0.202, 0.586], ["Si", 0.2137, 0.0347, 0.9473], ["Be", 0.0991, 0.9997, 0.4866], ["O", 0.6272, 0.474, 0.5228], ["Be", 0.3706, 0.0475, 0.1718], ["O", 0.9444, 0.9053, 0.9409], ["O", 0.9981, 0.8595, 0.3087], ["Si", 0.2662, 0.2503, 0.2907], ["O", 0.9339, 0.3093, 0.8254], ["O", 0.1949, 0.4112, 0.1206], ["O", 0.7952, 0.8778, 0.4002], ["O", 0.059, 0.7181, 0.8951], ["Si", 0.8551, 0.6475, 0.7225], ["O", 0.5898, 0.9675, 0.398], ["Si", 0.0585, 0.4144, 0.1083], ["O", 0.1696, 0.0816, 0.5695], ["Be", 0.3708, 0.0839, 0.7621], ["Be", 0.3832, 0.8606, 0.7377], ["O", 0.6283, 0.281, 0.6443], ["Si", 0.6051, 0.0052, 0.1061], ["Be", 0.4611, 0.2138, 0.1484], ["O", 0.5243, 0.5542, 0.7219], ["O", 0.4867, 0.3123, 0.4489], ["O", 0.4787, 0.1585, 0.7622], ["Si", 0.4161, 0.424, 0.4036], ["O", 0.686, 0.0652, 0.0182], ["O", 0.5201, 0.3208, 0.1278], ["O", 0.3565, 0.7736, 0.0666], ["O", 0.413, 0.8602, 0.8639], ["Si", 0.5802, 0.2476, 0.7719], ["O", 0.0209, 0.5394, 0.0315], ["O", 0.7204, 0.2676, 0.4664], ["O", 0.221, 0.9246, 0.4515], ["O", 0.6767, 0.9376, 0.203], ["O", 0.4289, 0.8186, 0.4354], ["Si", 0.4026, 0.881, 0.9955], ["Si", 0.6038, 0.5692, 0.4248], ["O", 0.4971, 0.5202, 0.3493], ["O", 0.0555, 0.8803, 0.7394], ["Si", 0.9517, 0.8657, 0.648], ["Si", 0.2752, 0.7087, 0.1561], ["Si", 0.7477, 0.1744, 0.9594], ["O", 0.0803, 0.2636, 0.4823], ["O", 0.6134, 0.699, 0.1606], ["O", 0.5064, 0.0886, 0.1516], ["Si", 0.0358, 0.9757, 0.2513], ["Si", 0.5502, 0.505, 0.8554], ["O", 0.3244, 0.3859, 0.2972], ["O", 0.9626, 0.3656, 0.6389], ["O", 0.6733, 0.4825, 0.145], ["O", 0.5695, 0.6694, 0.5189], ["O", 0.131, 0.2473, 0.2699], ["O", 0.8265, 0.7243, 0.8354], ["O", 0.8423, 0.1689, 0.6458], ["O", 0.5555, 0.8874, 0.6031], ["O", 0.4624, 0.0892, 0.5192], ["Be", 0.9606, 0.2507, 0.943], ["Be", 0.9073, 0.2602, 0.7014], ["O", 0.723, 0.795, 0.9854], ["O", 0.379, 0.9592, 0.2792], ["Si", 0.1114, 0.6349, 0.9889], ["O", 0.1223, 0.4308, 0.8036], ["O", 0.3291, 0.9951, 0.0435], ["Be", 0.7981, 0.0459, 0.6517], ["O", 0.2284, 0.5788, 0.9345], ["Be", 0.9742, 0.0474, 0.022], ["Be", 0.6332, 0.7892, 0.0759], ["Si", 0.6544, 0.3487, 0.1348], ["Be", 0.6293, 0.56, 0.6338], ["O", 0.9623, 0.0268, 0.1523], ["O", 0.6835, 0.0675, 0.5818], ["O", 0.7438, 0.601, 0.6647], ["O", 0.8825, 0.1421, 0.9602], ["O", 0.3512, 0.4846, 0.5067], ["Be", 0.8348, 0.8283, 0.9238], ["O", 0.7042, 0.29, 0.2494], ["Si", 0.0574, 0.8557, 0.8748], ["O", 0.1326, 0.4755, 0.5543], ["Si", 0.4873, 0.7777, 0.5508]]}, "structure_after_r2scan": {"lattice_angstrom": [[11.844, 0.052, -0.237], [0.052, 11.55, -0.215], [-0.237, -0.215, 11.742]], "sites_fractional": [["Be", 0.4069, 0.6121, 0.6963], ["Be", 0.2881, 0.4543, 0.1747], ["Si", 0.5705, 0.0077, 0.532], ["O", 0.2655, 0.7621, 0.2792], ["O", 0.9923, 0.317, 0.0578], ["Be", 0.9237, 0.8656, 0.4029], ["Si", 0.9991, 0.4277, 0.7702], ["Be", 0.2599, 0.9939, 0.5724], ["O", 0.2891, 0.1977, 0.4095], ["O", 0.1776, 0.903, 0.9188], ["O", 0.9287, 0.5454, 0.7783], ["Be", 0.7317, 0.6855, 0.9248], ["O", 0.5651, 0.3719, 0.8378], ["O", 0.2643, 0.3077, 0.6072], ["O", 0.7153, 0.2894, 0.0322], ["O", 0.4489, 0.5365, 0.9367], ["O", 0.665, 0.5777, 0.909], ["Si", 0.2544, 0.8988, 0.3183], ["Si", 0.7176, 0.5961, 0.2239], ["O", 0.3341, 0.1814, 0.1897], ["Be", 0.3518, 0.5704, 0.0013], ["O", 0.6844, 0.1808, 0.8335], ["O", 0.7584, 0.0903, 0.3301], ["O", 0.9215, 0.7253, 0.638], ["O", 0.1676, 0.9619, 0.228], ["Be", 0.4673, 0.9113, 0.3561], ["O", 0.7053, 0.5732, 0.3603], ["O", 0.8443, 0.9358, 0.6814], ["O", 0.5275, 0.9011, 0.0316], ["Si", 0.2534, 0.4456, 0.5941], ["O", 0.1479, 0.7056, 0.0955], ["O", 0.9944, 0.9046, 0.5176], ["O", 0.4021, 0.7424, 0.6513], ["Be", 0.1938, 0.2123, 0.5375], ["O", 0.3017, 0.5304, 0.7059], ["O", 0.8495, 0.6178, 0.2089], ["Si", 0.0297, 0.2114, 0.3572], ["O", 0.033, 0.0682, 0.3658], ["O", 0.2797, 0.1025, 0.857], ["Be", 0.4103, 0.1962, 0.4677], ["Be", 0.0498, 0.3816, 0.5471], ["O", 0.3283, 0.5757, 0.1406], ["Si", 0.7142, 0.9604, 0.329], ["Be", 0.9568, 0.5629, 0.2224], ["O", 0.9028, 0.2582, 0.3356], ["O", 0.0486, 0.4809, 0.2202], ["O", 0.3387, 0.9724, 0.6761], ["Be", 0.6038, 0.3333, 0.5222], ["Si", 0.7695, 0.2293, 0.3476], ["Be", 0.2288, 0.5157, 0.8119], ["O", 0.0971, 0.0971, 0.988], ["Be", 0.7239, 0.2034, 0.5868], ["Si", 0.2116, 0.0392, 0.948], ["Be", 0.0947, 0.9993, 0.4834], ["O", 0.6114, 0.4691, 0.5338], ["Be", 0.3713, 0.0456, 0.1701], ["O", 0.95, 0.9108, 0.9373], ["O", 0.992, 0.856, 0.2979], ["Si", 0.2584, 0.2469, 0.2848], ["O", 0.9453, 0.3126, 0.8299], ["O", 0.2074, 0.3899, 0.098], ["O", 0.7951, 0.8726, 0.3899], ["O", 0.0571, 0.7174, 0.887], ["Si", 0.8516, 0.6493, 0.7259], ["O", 0.5892, 0.9608, 0.391], ["Si", 0.0734, 0.4193, 0.0958], ["O", 0.1647, 0.0854, 0.5679], ["Be", 0.364, 0.0875, 0.7634], ["Be", 0.3721, 0.8596, 0.7335], ["O", 0.6209, 0.2745, 0.643], ["Si", 0.599, 0.003, 0.0956], ["Be", 0.4576, 0.2139, 0.1508], ["O", 0.5255, 0.5627, 0.7294], ["O", 0.4795, 0.3083, 0.4443], ["O", 0.4699, 0.1637, 0.7618], ["Si", 0.4094, 0.4228, 0.4004], ["O", 0.6855, 0.063, 0.0187], ["O", 0.5133, 0.3228, 0.1273], ["O", 0.3576, 0.7716, 0.0696], ["O", 0.3919, 0.8467, 0.8599], ["Si", 0.5759, 0.247, 0.7703], ["O", 0.0422, 0.525, 0.0049], ["O", 0.7175, 0.2688, 0.4683], ["O", 0.2171, 0.9265, 0.4477], ["O", 0.6761, 0.9292, 0.192], ["O", 0.4231, 0.824, 0.4334], ["Si", 0.3957, 0.8762, 0.9917], ["Si", 0.5971, 0.5617, 0.4336], ["O", 0.4923, 0.5157, 0.3493], ["O", 0.0549, 0.881, 0.7349], ["Si", 0.9506, 0.8631, 0.6415], ["Si", 0.2741, 0.7076, 0.1529], ["Si", 0.7429, 0.1719, 0.9594], ["O", 0.0774, 0.2681, 0.4767], ["O", 0.6444, 0.7079, 0.1934], ["O", 0.5083, 0.088, 0.1556], ["Si", 0.0311, 0.973, 0.2453], ["Si", 0.5549, 0.5113, 0.8611], ["O", 0.3166, 0.3838, 0.2926], ["O", 0.9676, 0.3653, 0.6423], ["O", 0.6733, 0.4844, 0.1483], ["O", 0.5647, 0.6727, 0.5157], ["O", 0.1233, 0.2418, 0.2639], ["O", 0.8198, 0.7317, 0.8376], ["O", 0.8405, 0.1728, 0.6496], ["O", 0.5572, 0.8902, 0.6009], ["O", 0.4621, 0.0868, 0.5112], ["Be", 0.9553, 0.2555, 0.9504], ["Be", 0.9138, 0.2618, 0.7042], ["O", 0.7541, 0.79, 0.015], ["O", 0.3739, 0.9602, 0.2767], ["Si", 0.1173, 0.6335, 0.9768], ["O", 0.1296, 0.4394, 0.7961], ["O", 0.3249, 0.9948, 0.0435], ["Be", 0.7981, 0.0483, 0.6496], ["O", 0.2396, 0.5908, 0.9258], ["Be", 0.9752, 0.0486, 0.0167], ["Be", 0.6959, 0.798, 0.1266], ["Si", 0.647, 0.3489, 0.1363], ["Be", 0.6269, 0.5536, 0.6454], ["O", 0.9597, 0.0275, 0.1455], ["O", 0.6857, 0.0668, 0.5742], ["O", 0.7416, 0.5976, 0.6659], ["O", 0.8776, 0.1448, 0.9579], ["O", 0.3448, 0.4875, 0.5011], ["Be", 0.8458, 0.8287, 0.9342], ["O", 0.6954, 0.2912, 0.2522], ["Si", 0.058, 0.8565, 0.8692], ["O", 0.1291, 0.4822, 0.5517], ["Si", 0.4829, 0.7812, 0.5482]]}, "run_times": ["r²SCAN and HSE06 on the channel's crystal in our DFT code (4 atoms): 11 s on 16 vCPUs (Intel Xeon).", "melt, quench and vibrations of the glass with PET-MAD, 6 runs (130 atoms): 3,384 to 3,526 s each on 4 vCPUs (AMD EPYC).", "r²SCAN relaxation of the glass in our DFT code, 6 runs (130 atoms): 120 to 765 s each on 16 vCPUs (AMD EPYC, Intel Xeon).", "levels of the glass in our DFT code, once with HSE06 and twice with dielectric-dependent PBE0, 6 runs (130 atoms): 273 to 659 s each on 16 vCPUs (AMD EPYC, Intel Xeon).", "melt and quench of the insulator on the channel with PET-MAD, 10 runs (312 atoms): 750 to 2,808 s each on 16 vCPUs (AMD EPYC, Intel Xeon).", "r²SCAN relaxation of the stack in our DFT code, 10 runs (402 atoms): 304 to 641 s each on 16 vCPUs (AMD EPYC, Intel Xeon)."]}